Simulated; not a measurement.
{"formula": "SnSbO4", "space_group": "I4_1md", "property": "electric field gradients and quadrupole couplings", "method": {"name": "r²SCAN", "program": "dft", "known_error": "In our tests on 74 crystals, 83 quadrupole couplings of various elements lay typically 10% from the measured ones, and within 25% four times in five, though small ones can be far off."}, "notes": ["The gradients are for atoms at rest. Vzz is the tensor's principal value of largest size. A coupling is the size of eQVzz/h, for the isotope's tabulated quadrupole moment Q (Stone, IAEA, INDC(NDS)-0833, 2021). A site's number counts its element's sites in the structure's order.", "Spin–orbit coupling is left out, which can move the gradients at and beside Sn and Sb. In our tests it moved some heavy elements' by next to nothing, and Bi's in Bi₂Se₃ by over half."], "caution": "Some of these results are doubtful; see the notes after them.", "values": {"sites": {"Sn": {"Vzz_1e21_V_per_m2": -5.54, "asymmetry": 0.77}, "Sb": {"Vzz_1e21_V_per_m2": 6.2, "asymmetry": 0.02, "Vzz_axis": "at right angles to c", "isotope": "121Sb", "quadrupole_coupling_size_MHz": 81.3, "highest_NQR_line_MHz": 24.4}, "O1": {"Vzz_1e21_V_per_m2": -11.0, "asymmetry": 0.09, "isotope": "17O", "quadrupole_coupling_size_MHz": 6.82, "highest_NQR_line_MHz": 2.04}, "O2": {"Vzz_1e21_V_per_m2": -11.4, "asymmetry": 0.24, "isotope": "17O", "quadrupole_coupling_size_MHz": 7.03, "highest_NQR_line_MHz": 2.09}}}, "structure": {"cell": {"a": 6.863, "c": 6.545}, "sites": [["Sn", "4a", 0, 0, 0], ["Sb", "4a", 0, 0, 0.4996], ["O", "8b", 0, 0.1925, 0.2472], ["O", "8b", 0, 0.1949, 0.753]], "relaxed_in": "r²SCAN", "starting_structure": "a calculated one from the Alexandria database"}, "ground_state": {"method": "r²SCAN", "program": "dft", "energy_above_hull_meV_per_atom": 154, "magnetic_order": "none"}, "notes_on_the_results": {"notes": ["Among the atoms of Sb, Vzz lies along 2 different directions.", "By Löwdin's projections, Sb's p orbital along the axis of Vzz holds 0.55 electrons, and the two across it 0.57 each on average. These counts move charge from anions to cations, so they compare only between sites with like neighbours, and to about 0.03 electron. In our tests an imbalance of under 0.2 electron followed the gradient poorly.", "At Sn, O1 and O2, a coarser mesh of k-points may change the gradient by up to a quarter, or by 0.04 × 10²¹ V/m² where it is small.", "The remaining notes are on the crystal's structure and ground state.", "By the formula's charges, its Sb has a partly filled s shell, so in the real crystal those ions may split into two valences and open a gap. In our tests BaBiO₃, SrBiO₃ and BiO₂ were metals with one Bi site, but had gaps in lower forms with two."]}, "run_times": {"this_property": ["r²SCAN single point with electric field gradients (12 atoms, 11×11×11 k-mesh): 7 s on 16 vCPUs (AMD EPYC).", "r²SCAN single point with electric field gradients (12 atoms, 576 k-points): 32 s on 4 vCPUs (Intel Xeon).", "r²SCAN single point (12 atoms, 576 k-points): 46 s on 4 vCPUs (Intel Xeon).", "Together these used 7.1 vCPU-minutes."]}}